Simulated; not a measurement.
{"formula": "C16H16S8", "space_group": "P2_1/c", "property": "electric field gradients and quadrupole couplings", "method": {"name": "r²SCAN+rVV10", "program": "dft", "known_error": "In our tests on 74 crystals, 83 quadrupole couplings of various elements lay typically 10% from the measured ones, and within 25% four times in five, though small ones can be far off."}, "notes": ["The gradients are for atoms at rest. Vzz is the tensor's principal value of largest size. A coupling is the size of eQVzz/h, for the isotope's tabulated quadrupole moment Q (Stone, IAEA, INDC(NDS)-0833, 2021). A site's number counts its element's sites in the structure's order.", "Our tests had no ²H. Where water or a CH₃, NH₃ or NH₄ group turns, a measured coupling is an average, and can be far smaller.", "The remaining notes are on the crystal's structure and ground state.", "In a crystal of molecules, the gap in r²SCAN+rVV10 was typically 35 to 45% narrower than by G₀W₀ in our tests."], "caution": "Some of these results are doubtful; see the notes after them.", "structure": {"cell": {"a": 11.426, "b": 9.074, "c": 10.096, "beta": 100.69}, "sites": [["C", "4e", 0.0577, 0.0199, 0.3299], ["C", "4e", 0.1122, 0.017, 0.8997], ["C", "4e", 0.1336, 0.5382, 0.9156], ["C", "4e", 0.2058, 0.107, 0.8482], ["C", "4e", 0.3636, 0.0704, 0.0799], ["C", "4e", 0.3675, 0.5989, 0.946], ["C", "4e", 0.3698, 0.7171, 0.8416], ["C", "4e", 0.4127, 0.5327, 0.6465], ["H", "4e", 0.0449, 0.0871, 0.9315], ["H", "4e", 0.1534, 0.5517, 0.4847], ["H", "4e", 0.1669, 0.1913, 0.776], ["H", "4e", 0.2656, 0.0391, 0.8015], ["H", "4e", 0.2835, 0.7289, 0.7749], ["H", "4e", 0.3621, 0.011, 0.4016], ["H", "4e", 0.3981, 0.6767, 0.3874], ["H", "4e", 0.4447, 0.6058, 0.0273], ["S", "4e", 0.0376, 0.6184, 0.2779], ["S", "4e", 0.2379, 0.6177, 0.0281], ["S", "4e", 0.2957, 0.2082, 0.9892], ["S", "4e", 0.4791, 0.6734, 0.7343]], "relaxed_in": "r²SCAN+rVV10", "starting_structure": "a measured one from the Crystallography Open Database"}, "values": {"sites": {"C1": {"Vzz_1e21_V_per_m2": 2.21, "asymmetry": 0.38}, "C2": {"Vzz_1e21_V_per_m2": 2.67, "asymmetry": 0.37}, "C3": {"Vzz_1e21_V_per_m2": 2.28, "asymmetry": 0.39}, "C4": {"Vzz_1e21_V_per_m2": 2.87, "asymmetry": 0.38}, "C5": {"Vzz_1e21_V_per_m2": 2.21, "asymmetry": 0.27}, "C6": {"Vzz_1e21_V_per_m2": 2.8, "asymmetry": 0.4}, "C7": {"Vzz_1e21_V_per_m2": 2.92, "asymmetry": 0.35}, "C8": {"Vzz_1e21_V_per_m2": 2.31, "asymmetry": 0.33}, "H1": {"Vzz_1e21_V_per_m2": 2.75, "asymmetry": 0.04, "isotope": "2H", "quadrupole_coupling_size_MHz": 0.19, "highest_NQR_line_MHz": 0.144}, "H2": {"Vzz_1e21_V_per_m2": 2.65, "asymmetry": 0.04, "isotope": "2H", "quadrupole_coupling_size_MHz": 0.183, "highest_NQR_line_MHz": 0.139}, "H3": {"Vzz_1e21_V_per_m2": 2.69, "asymmetry": 0.03, "isotope": "2H", "quadrupole_coupling_size_MHz": 0.186, "highest_NQR_line_MHz": 0.141}, "H4": {"Vzz_1e21_V_per_m2": 2.75, "asymmetry": 0.03, "isotope": "2H", "quadrupole_coupling_size_MHz": 0.19, "highest_NQR_line_MHz": 0.144}, "H5": {"Vzz_1e21_V_per_m2": 2.7, "asymmetry": 0.04, "isotope": "2H", "quadrupole_coupling_size_MHz": 0.186, "highest_NQR_line_MHz": 0.142}, "H6": {"Vzz_1e21_V_per_m2": 2.71, "asymmetry": 0.03, "isotope": "2H", "quadrupole_coupling_size_MHz": 0.187, "highest_NQR_line_MHz": 0.142}, "H7": {"Vzz_1e21_V_per_m2": 2.68, "asymmetry": 0.03, "isotope": "2H", "quadrupole_coupling_size_MHz": 0.185, "highest_NQR_line_MHz": 0.14}, "H8": {"Vzz_1e21_V_per_m2": 2.74, "asymmetry": 0.03, "isotope": "2H", "quadrupole_coupling_size_MHz": 0.189, "highest_NQR_line_MHz": 0.144}, "S1": {"Vzz_1e21_V_per_m2": -22.8, "asymmetry": 0.78, "Vzz_axis": "at 89° to its shortest bond (to C)", "isotope": "33S", "quadrupole_coupling_size_MHz": 38.3, "highest_NQR_line_MHz": 21.0}, "S2": {"Vzz_1e21_V_per_m2": -22.4, "asymmetry": 0.83, "Vzz_axis": "at 90° to its shortest bond (to C)", "isotope": "33S", "quadrupole_coupling_size_MHz": 37.6, "highest_NQR_line_MHz": 20.8}, "S3": {"Vzz_1e21_V_per_m2": -22.9, "asymmetry": 0.82, "Vzz_axis": "at 90° to its shortest bond (to C)", "isotope": "33S", "quadrupole_coupling_size_MHz": 38.5, "highest_NQR_line_MHz": 21.3}, "S4": {"Vzz_1e21_V_per_m2": -22.4, "asymmetry": 0.83, "Vzz_axis": "at 90° to its shortest bond (to C)", "isotope": "33S", "quadrupole_coupling_size_MHz": 37.7, "highest_NQR_line_MHz": 20.9}}}, "ground_state": {"method": "r²SCAN+rVV10", "program": "dft", "energy_above_hull_meV_per_atom": 331, "magnetic_order": "none"}, "notes_on_the_results": {"notes": ["By Löwdin's projections, S1's p orbital along the axis of Vzz holds 1.77 electrons, and the two across it 1.13 each on average; S3's p orbital along the axis of Vzz holds 1.76 electrons, and the two across it 1.13 each on average; S4's p orbital along the axis of Vzz holds 1.76 electrons, and the two across it 1.13 each on average. These counts move charge from anions to cations, so they compare only between sites with like neighbours, and to about 0.03 electron. In our tests such counts followed large changes of a gradient, but not always those of about 10%.", "Where the asymmetry is near 1, Vzz's sign and axis say little."]}, "run_times": {"this_property": ["r²SCAN+rVV10 single point with electric field gradients (80 atoms, 40 k-points): 51 s on 16 vCPUs (Intel Xeon).", "r²SCAN+rVV10 single point (80 atoms, 40 k-points): 86 s on 16 vCPUs (Intel Xeon).", "Together these used 37 vCPU-minutes."]}}